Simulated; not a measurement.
{"formula": "TaRhIr", "space_group": "P6_3/mmc", "property": "electric field gradients and quadrupole couplings", "method": {"name": "r²SCAN", "program": "dft", "known_error": "These runs use's own PAW data, which differ from the ground state's."}, "notes": ["The gradients are for atoms at rest. Vzz is the tensor's principal value of largest size. A coupling is the size of eQVzz/h, for the isotope's tabulated quadrupole moment Q (Stone, IAEA, INDC(NDS)-0833, 2021).", "Spin–orbit coupling is left out, which can move the gradients at and beside Ta and Ir. In our tests it moved some heavy elements' by next to nothing, and Bi's in Bi₂Se₃ by over half."], "caution": "Some of these results are doubtful; see the notes after them.", "structure": {"cell": {"a": 4.391, "c": 5.454}, "sites": [["Ta", "2c", "1/3", "2/3", 0.25], ["Rh", "2d", "1/3", "2/3", 0.75], ["Ir", "2a", 0, 0, 0]], "relaxed_in": "r²SCAN", "starting_structure": "a calculated one from the Alexandria database"}, "values": {"sites": {"Ta": {"Vzz_1e21_V_per_m2": 19.4, "asymmetry": 0.0, "isotope": "181Ta", "quadrupole_coupling_size_MHz": 1484, "highest_NQR_line_MHz": 318}, "Rh": {"Vzz_1e21_V_per_m2": 8.17, "asymmetry": 0.0}, "Ir": {"Vzz_1e21_V_per_m2": -14.3, "asymmetry": 0.0, "Vzz_axis": "along c (towards a neighbouring Ir)", "isotope": "191Ir", "quadrupole_coupling_size_MHz": 282, "highest_NQR_line_MHz": 141}}}, "ground_state": {"method": "r²SCAN", "program": "dft", "energy_above_hull_meV_per_atom": 82, "magnetic_order": "none"}, "notes_on_the_results": {"notes": ["By Löwdin's projections in the DFT code, Ir's d orbitals hold 7.93 electrons, and dxy + dx²−y² − (dxz + dyz)/2 − dz² is +0.01, with z along the axis of Vzz. These counts move charge from anions to cations, so they compare only between sites with like neighbours, and to about 0.03 electron. A positive imbalance makes Vzz more positive, but uneven p orbitals, which aren't counted, often outweigh it.", "The gradient at Ir is less sure than the known error says.", "At Ta and Rh, a coarser mesh of k-points may change the gradient by up to a quarter, or by 0.04 × 10²¹ V/m² where it is small."]}, "run_times": {"this_property": ["r²SCAN single point with electric field gradients (6 atoms, 5,415 k-points): 2.1 min on 4 vCPUs (Intel Xeon).", "r²SCAN single point with electric field gradients on a coarser k-mesh as a check (6 atoms, 2,700 k-points): 44 s on 4 vCPUs (Intel Xeon).", "r²SCAN single point (6 atoms, 1,089 k-points): 10 s on 4 vCPUs (Intel Xeon).", "Together these used 12 vCPU-minutes."]}}